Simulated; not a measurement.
{"formula": "Sc8FeSn2", "space_group": "Immm", "property": "magnetic ground state among collinear orders", "method": {"name": "r²SCAN", "program": "dft", "known_error": "On metals of V to Ni other than oxides and halides in our tests, it told rightly whether a magnet has a net moment or is an antiferromagnet in 82 of 96, made strong magnets' net moments 14% too large on average, and gave moments to 13 of 22 that have no magnetic order. Its competing phases and elements may have used any of our builds. Put on one zero, their energies agreed within 0.13 meV per atom in nine of ten, but about one magnetic run in fifty ended in another state."}, "notes": ["The moments are spins alone, and a site's is that within a sphere whose radius is about 0.4 of its atom's shortest bond.", "A label such as Sc1 counts that element's sites, in the structure's order.", "The values with spin–orbit coupling rest on a further run, with no atom moved and the spins started along c. All the others leave it out.", "The polarisation is averaged over about 0.1 eV.", "Moments that are too large can reverse the polarisation's sign, as they do in iron.", "r²SCAN puts the magnetic metals Cr, Fe and Co too low in energy beside many of their compounds, so one that has been made can seem unstable, most of all where that element is among its competing phases.", "In our tests r²SCAN made most magnetic metals' net moments too large, a few by over half. A weak moment can be several times too large, and even a large one may not be real."], "caution": "Some of these results are doubtful; see the notes after them.", "structure": {"cell": {"a": 5.085, "b": 6.48, "c": 14.668}, "sites": [["Sc", "4g", 0, 0.2446, 0], ["Sc", "4i", 0, 0, 0.1881], ["Sc", "8l", 0, 0.2419, 0.3753], ["Fe", "2b", 0, 0.5, 0.5], ["Sn", "4j", 0.5, 0, 0.3142]], "relaxed_in": "r²SCAN", "starting_structure": "a calculated one from the Alexandria database"}, "values": {"magnetic_order": "ferrimagnetic", "kind_of_order_is_decided_in_this_method": true, "net_moment_μB_per_formula_unit": 4.62, "magnetisation_T": 0.22, "site_moments_μB": {"Sc1": 0.46, "Sc2": 0.65, "Sc3": 0.32, "Fe": -1.27, "Sn": -0.08}, "spin_polarisation_at_fermi_level_percent": 36, "with_spin_orbit": {"sizes_of_spin_moments_μB": {"Sc": {"from": 0.31, "to": 0.65}, "Fe": 1.26}, "net_spin_moment_μB_per_formula_unit": 4.51}, "without_it_on_the_same_k_points": {"sizes_of_spin_moments_μB": {"Sc": {"from": 0.31, "to": 0.65}, "Fe": 1.26}, "net_spin_moment_μB_per_formula_unit": 4.51}, "list_of_orders": [{"order": "the ground state's order (spins opposed in all of the Fe–Sc1 pairs at 3.00 Å, all of the Fe–Sc2 pairs at 3.75 Å and none of the Sc2–Sc2 pairs at 5.52 Å)", "energy_meV_per_magnetic_atom": 0}, {"order": "spins opposed in half of the Fe–Sc2 pairs at 3.75 Å and all of the Sc2–Sc2 pairs at 5.52 Å (0.3 μB on only half of the Sc)", "energy_meV_per_magnetic_atom": 21}, {"order": "spins opposed in half of the Fe–Sc2 pairs at 3.75 Å and none of the Sc2–Sc2 pairs at 5.52 Å (0.3 μB on only half of the Sc)", "energy_meV_per_magnetic_atom": 39}]}, "ground_state": {"method": "r²SCAN", "program": "dft", "energy_above_hull_meV_per_atom": 65}, "notes_on_the_results": {"notes": ["By their coarse meshes of k-points, the list's energies can be several meV off.", "Spins are opposed in all of the Fe–Sc2 pairs at 3.75 Å and in none of the Sc2–Sc2 pairs at 4.50 Å.", "This is the lowest state found from 28 collinear starts. The list's distances and energies, per magnetic atom, are from rougher runs with fewer k-points, on the structure relaxed from parallel spins. Some spins of a parallel start turned over by themselves, so there is no relaxed parallel state to compare with. The list leaves out further states, from +43 up. The atoms that count as magnetic here are 1/4 of the Sc and all of the Fe."]}}